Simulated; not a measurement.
{"step": "MoI4* + H* → MoI3* + HI*", "covered_by": "H*, 20 in the cell, or 14.8 a nm²", "face": "Mo₃Si(110)", "about": "Part of a network of reactions for the thermal atomic layer deposition of Mo3Si on itself. The slab was cut from the crystal at rev-vdW-DF2's lattice (a = 4.891 Å), and is 6.7 Å thick, with its lowest 44% of atoms held and Si outermost. In rev-vdW-DF2 it had the lowest surface energy of 15 endings of 5 low-index faces that aren't polar, each in its smallest cell, at chemical potentials midway between those of the film's equilibria with its two neighbouring solids. In rev-vdW-DF2's tests of this slab with Cl, CO and an adatom, a finer k-mesh than the energies' moved an energy of adsorption by up to 0.008 eV (0.5%), a wider cell (where the site was the same) by 0.005 eV (0.3%), and more held layers by 0.05 eV (3.1%), where the percentages are of those energies' mean size.", "method": "Plane-wave PAW DFT in our DFT code. rev-vdW-DF2 made the structures and vibrations, from starts that learned potentials proposed, and r²SCAN+rVV10, optB88-vdW and RPBE are single points on those structures. optB88-vdW is close kin to rev-vdW-DF2, so their agreement shows little. RPBE has no dispersion, so it binds large fragments too weakly, to the slab and to each other. A star marks what is adsorbed. Energies are electronic, with no zero-point energy unless they say so. PET-MAD ran with D3 dispersion. The slab is Mo48Si24, with its lowest 32 atoms held, in a cell of 1.35 nm² by 25 Å, with a dipole correction. Its k-mesh is 2×2 shifted for structures and 3×3 shifted for energies, which are extrapolated from a Gaussian smearing of 0.2 eV. Each energy had a search for lower electronic states. rev-vdW-DF2's also tested for a magnet, and the other methods have spin only where it found one. In a bond or a structure the slab's atoms are marked (s) and the layer's (l), and z is from the slab's highest atom under the layer alone. Atoms count as bonded within 1.22 times the sum of their covalent radii plus 0.1 Å, and hollows of different stacking aren't told apart. Wavenumbers are with the slab held still, so by the reduced mass the stretch of a bond to one of its atoms is too low, by up to about half where that atom is much the lighter. The layer is held still too, so the stretch of a heavy atom's bond to one of its light atoms can be several times too low. The layer's copies are spectators, and whatever the equation names is added to them. Every structure has that same count, which stay whole on the slab but are arranged anew, and its energy is taken against the layer alone, as its own search arranged it, which needn't be the lowest way. What is added can squeeze the spectators into the rest of a small cell, which can cost more than on a wide face at this coverage. Only a metal atom that is added, bare or in a complex, may bond to spectators, and not if one of its ligands is their like. Any other bond to one counts as another species, and so as another step. Whether such a layer would form, or last at a process's temperature, isn't tested here. Each reactant and product is at its lowest found, in a cell of its own with the whole layer. But MoI4* was sought by landing the free molecule, so a lower form may lie behind a barrier. A path may pass through such a form, and the values still count from the given one.", "the_layer_alone_in_rev-vdW-DF2": {"copies_by_their_bonds": {"H to 1 Mo": 8, "H to 3 Mo": 7, "H to 1 Si": 4, "H to 1 Mo and 1 Si": 1}}, "search": "The learned potential PET-MAD began 18 scans and 40 guesses with the bonds half made, tried tops in 80 further arrangements of the spectators, and refined the lowest. Another search began from a low pose of MoI4* that DFT had relaxed. DFT tried only the lowest few paths, and a lower one may exist. Moves between sites, of the spectators too, are taken to be faster than the step.", "known_errors": ["Against 15 barriers of small molecules on Ru, Rh, Ir and NiAl, derived from measurements (three are those of functionals that match molecular beams, one of them RPBE), the mean absolute error was 0.41 eV (46% of the mean size) in rev-vdW-DF2, 0.50 (55%) in r²SCAN+rVV10, 0.35 (39%) in optB88-vdW and 0.16 (18%) in RPBE. On average rev-vdW-DF2 put the 7 from the gas 0.56 eV (77%) too low, the 5 splittings on the surface 0.29 eV (31%) too low and the 3 recombinations 0.28 eV (22%) too high. In rev-vdW-DF2, 29 differences between them of over 0.2 eV (0.87 on average) were 58% off, and 86% had the right sign. So rev-vdW-DF2 missed our pass mark (0.2 eV and 25%, with differences under 50% off and 85% right in sign). RPBE met it. Trends between faces are barely tested. No measured case had a halogen, a precursor or a large ligand, or was on Mo or a silicide.", "In all 26 whole reactions that were checked against tabulated enthalpies (of metal halides, carbonyls and RuO₄), all four methods put the way from the gaseous precursor to the film too far uphill, by a mean 1.6 to 1.9 eV a molecule (47% to 57% of the mean size). Their spread doesn't show this error, and how it's shared among the steps is unknown.", "That check is of clean faces. Among spectators only two values were checked, water's binding among O on Ru and CO's barrier to burning among O on Rh (with 0.44 of a layer, against the measured 0.5), and the mean absolute error was 0.18 eV (20% of the mean size) in rev-vdW-DF2, 0.33 (37%) in r²SCAN+rVV10, 0.18 (21%) in optB88-vdW and 0.27 (30%) in RPBE. These are too few for a pass.", "A lower arrangement may exist. A fragment that is no step's reactant has seldom had such a start.", "Of 161 random states and tops on covered faces, a search twice as long from another seed found one lower by over 0.1 eV for 29 (18%), by 1.12 eV at most, and only a higher one for 25. It found one for 1 of the 2 that had none.", "In 14 random cases with no spin in the narrower cells, VASP's r²SCAN+rVV10 gave the saddles' heights over their two ends within 0.008 eV of this program's on average (1.0% of their mean size), and 0.04 eV at worst."], "outcome": "On the lowest proposed path DFT couldn't converge this step's saddle, so the barrier is only an estimate, which may be too high or too low. The top is no stationary point: DFT relaxed it with its reacting coordinates held where PET-MAD's path was highest, and with springs on any other bond within the adsorbate that was about to part. ", "top_above_the_reactants_eV": {"clean": {"rev-vdW-DF2": 1.56, "r²SCAN+rVV10": 1.67, "optB88-vdW": 1.46, "RPBE": 1.23}}, "in_rev-vdW-DF2": {"apart": {"MoI4*": "Mo to 1 Mo and 3 Si; I to 1 Si (×2); I to 1 Mo (×2)", "H*": "H to 1 Si"}, "at_the_top": {"bonds_to_the_slab_Å": {"Mo1–Mo(s)": [2.4, 3.36, 3.43], "Mo1–Si(s)": [2.45], "I4–Mo(s)": [2.9], "I5–Mo(s)": [2.95], "H6–Si(s)": [1.86]}, "own_bonds_Å": {"Mo1–I2": 2.69, "Mo1–I4": 2.77, "Mo1–I5": 2.69, "I3–H6": 1.95}, "bader_charge_e": -0.61, "bader_charges_e": {"Mo1": 0.67, "I2": -0.35, "I3": -0.26, "I4": -0.28, "I5": -0.28, "H6": -0.12}, "work_function_eV": {"the_layer_alone": 5.22, "with_it": 5.24}, "wavenumbers_cm-1": "527i 13 21 32 41 50 55 63 85 91 101 104 126 182 203 231 537 609", "to_the_nearest_spectators_Å": ["H6–H(l) 2.28", "I3–H(l) 2.77", "I4–H(l) 2.96"], "structure_Å": "Mo1 0.00 0.00 1.39; I2 1.77 1.02 3.14; I3 -1.27 4.29 2.73; I4 1.04 -2.49 2.04; I5 -2.53 0.41 2.19; H6 -2.02 3.78 1.00; Mo(s) -2.52 0.58 -0.76; Mo(s) 1.35 -2.23 -0.84; Mo(s) 0.55 0.86 -0.79; Si(s) -1.00 -1.42 -0.34; Si(s) -1.08 2.76 -0.23; H(l) -4.01 4.85 0.72; H(l) -1.19 6.62 1.24; H(l) 0.28 -3.86 -0.47"}}, "doubts": ["Some of these results are doubtful; see the notes after them."], "notes_on_the_results": {"doubts": ["In rev-vdW-DF2 4 of 5 starts of MoI4* didn't stay as they were. The lowest of those bonded to a spectator, or changed or pushed off one, 0.52 eV below the given state, which may be short-lived.", "On PET-MAD 28 of 64 starts of MoI4* on the clean face broke up, so it may split as it lands. Its state is only the lowest that stayed whole."]}, "run_times": ["a search for a fragment's layers with the learned potential PET-MAD (104 atoms): 1,509 s on 16 vCPUs (AMD EPYC).", "anneals by molecular dynamics, and relaxations with a learned potential, and not DFT (92 atoms): 93 s on one shared H100.", "relaxations with a learned potential, and not DFT (92 atoms): 1 s on one shared H100.", "rev-vdW-DF2 relaxation of a slab in our DFT code, 5 runs (92 atoms): 101 to 196 s each on 16 vCPUs (AMD EPYC, Intel Xeon).", "rev-vdW-DF2 single point on a slab in our DFT code, with a search for lower electronic states, 4 runs (92 to 98 atoms): 45 to 557 s each on 16 vCPUs (AMD EPYC, Intel Xeon).", "a search for a fragment's poses with the learned potential PET-MAD (77 atoms): 447 s on 16 vCPUs (AMD EPYC).", "a search for a step's saddles with the learned potential PET-MAD, 3 runs (78 to 98 atoms): 2,891 to 5,683 s each on 16 vCPUs (AMD EPYC).", "a search for a fragment's poses among spectators with the learned potential PET-MAD (97 atoms): 888 s on 16 vCPUs (Intel Xeon).", "rev-vdW-DF2 search for a saddle and its ends in our DFT code, with the learned potential PET-MAD choosing the steps, 2 runs (98 atoms): 1,650 to 3,104 s each on 16 vCPUs (AMD EPYC, Intel Xeon).", "r²SCAN+rVV10 single point on a slab in our DFT code, with a search for lower electronic states, 2 runs (92 to 98 atoms): 210 to 319 s each on 16 vCPUs (AMD EPYC, Intel Xeon).", "optB88-vdW single point on a slab in our DFT code, with a search for lower electronic states, 2 runs (92 to 98 atoms): 59 to 83 s each on 16 vCPUs (AMD EPYC, Intel Xeon).", "RPBE single point on a slab in our DFT code, with a search for lower electronic states, 2 runs (92 to 98 atoms): 49 to 106 s each on 16 vCPUs (AMD EPYC, Intel Xeon).", "rev-vdW-DF2 relaxation of a held top in our DFT code, with the learned potential PET-MAD choosing the steps (98 atoms): 332 s on 16 vCPUs (Intel Xeon).", "rev-vdW-DF2 force constants of an adsorbate by finite differences in our DFT code (98 atoms): 570 s on 16 vCPUs (AMD EPYC)."]}